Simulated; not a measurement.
{"step": "CH3CH(CH3)O* → CH3C(CH3)O* + H*", "face": "Ti₅Si₃(0001)", "about": "Part of a network of reactions for the thermal atomic layer deposition of Ti5Si3 on itself. The slab was cut from the crystal at rev-vdW-DF2's lattice (a = 7.444, c = 5.105 Å), and is 7.7 Å thick, with its lowest 53% of atoms held and Si and Ti outermost. In rev-vdW-DF2 it had the lowest surface energy of 13 endings of 3 low-index faces that aren't polar, each in its smallest cell, at chemical potentials midway between those of the film's equilibria with its two neighbouring solids. It's a magnet in rev-vdW-DF2, with up to 0.3 μB on an atom, and the learned potentials that proposed its structures take no spin. In rev-vdW-DF2's tests of this slab with Cl, CO and an adatom, a finer k-mesh than the energies' moved an energy of adsorption by up to 0.005 eV (0.2%), and more held layers by 0.08 eV (3.8%), where the percentages are of those energies' mean size. The moments lie in the slab's held underside, and the calculated crystal has none. They vary by a few μB a cell with the method and the k-mesh, at little cost in energy. r²SCAN+rVV10 would make the clean slab a stronger magnet, and 10 meV an atom lower than without spin, but that state isn't used.", "method": "Plane-wave PAW DFT in our DFT code. rev-vdW-DF2 made the structures and vibrations, from starts that learned potentials proposed, and r²SCAN+rVV10, optB88-vdW and RPBE are single points on those structures. optB88-vdW is close kin to rev-vdW-DF2, so their agreement shows little, and RPBE has no dispersion, so it binds large fragments too weakly. A star marks what is adsorbed. Each fragment is alone in its cell on a clean face, where a film that grows is crowded and rough. Energies are electronic, with no zero-point energy unless they say so. The slab is Ti54Si36, with its lowest 48 atoms held, in a cell of 1.44 nm² by 25 Å, with a dipole correction. Its k-mesh is 2×2 shifted for structures and 3×3 shifted for energies, which are extrapolated from a Gaussian smearing of 0.2 eV. Each energy had a search for lower electronic states. rev-vdW-DF2's also tested for a magnet, and the other methods have spin only where it found one. Wavenumbers are with the slab held still, so by the reduced mass the stretch of a bond to one of its atoms is too low, by up to about half where that atom is much the lighter. Reactants and products are each at their lowest found, and apart, from runs that aren't among those timed here. Atoms count as bonded within 1.22 times the sum of their covalent radii plus 0.1 Å, and hollows of different stacking aren't told apart.", "search": "The learned potential PET-MAD began 18 scans and 40 guesses with the bonds half made, and refined the lowest, which it also tried at 24 other places. Another learned potential climbed from 32 copies of the lowest tops. DFT tried 2 of the lowest paths, and a lower one may exist. Moves between sites and conformers are taken to be faster than the step. One calculator jumped between all these structures, which is the likely cause of any warning on its trajectory's energy.", "known_errors": ["Against 15 barriers of small molecules on Ru, Rh, Ir and NiAl, derived from measurements (three are those of functionals that match molecular beams, one of them RPBE), the mean absolute error was 0.41 eV (46% of the mean size) in rev-vdW-DF2, 0.50 (55%) in r²SCAN+rVV10, 0.35 (39%) in optB88-vdW and 0.16 (18%) in RPBE. On average rev-vdW-DF2 put the 7 from the gas 0.56 eV (77%) too low, the 5 splittings on the surface 0.29 eV (31%) too low and the 3 recombinations 0.28 eV (22%) too high. In rev-vdW-DF2, 29 differences between them of over 0.2 eV (0.87 on average) were 58% off, and 86% had the right sign. So rev-vdW-DF2 missed our pass mark (0.2 eV and 25%, with differences under 50% off and 85% right in sign). RPBE met it. Trends between faces are barely tested. No measured case had a halogen, a precursor or a large ligand, or was on Mo or a silicide.", "A random 162 steps were searched again on PET-MAD alone, about three times as hard and from another seed. In rev-vdW-DF2 its top was over 0.1 eV lower (about 14% of a typical barrier) in 24, and that much higher in 11. Only 10 of the lower ones were converged saddles that lead to the products, and those were at most 0.5 eV lower.", "As a test of the program alone, VASP made r²SCAN+rVV10 single points on the same structures for 1099 steps of smaller fragments without spin. Its barriers differed from our DFT code's by a mean 0.004 eV (0.6% of their mean size), and by at most 0.03."], "outcome": "The top is a saddle that was converged on DFT's forces, with a negative curvature along its mode. DFT relaxations from its two sides gave the structures before and after it. Those could stop at 0.05 eV/Å, so either may be a shelf and no true minimum.", "top_above_the_reactants_eV": {"rev-vdW-DF2": 1.05, "r²SCAN+rVV10": 1.13, "optB88-vdW": 1.12, "RPBE": 1.12, "range": "0.08 eV, 7% of their mean size (0.08 eV without RPBE)"}, "reaction_energy_eV": {"rev-vdW-DF2": -0.48, "r²SCAN+rVV10": -0.49, "optB88-vdW": -0.45, "RPBE": -0.42, "range": "0.07 eV, 15% of their mean size (0.04 eV without RPBE)", "signs": "agree"}, "rates": {"about": "By transition-state theory, at kT/h over the highest in free energy of the top and the two sides, with no tunnelling, diffusion or count of equivalent paths. Where two fragments meet, a constant is per site, and is to be multiplied by both coverages. The adsorbate's atoms vibrate harmonically on a rigid slab, with imaginary modes and those under 50 cm⁻¹ raised to that, which understates the entropy of what is loosely bound.", "°C": [200, 300, 400], "forward": {"rev-vdW-DF2_zero_point_change_to_the_top_eV": -0.18, "rev-vdW-DF2_prefactor_over_the_top_at_300_°C_per_s": "1.6e+12", "log10_rate_constant_per_s": {"rev-vdW-DF2": [2.9, 4.5, 5.7], "r²SCAN+rVV10": [1.9, 3.8, 5.1], "optB88-vdW": [2.1, 3.9, 5.2], "RPBE": [2.1, 3.9, 5.2], "range": [1.0, 0.7, 0.6], "range_without_RPBE": [1.0, 0.7, 0.6]}}, "backward": {"rev-vdW-DF2_zero_point_change_to_the_top_eV": -0.02, "rev-vdW-DF2_prefactor_over_the_top_at_300_°C_per_s": "3.6e+12", "log10_rate_constant_per_s": {"rev-vdW-DF2": [-3.5, -0.7, 1.3], "r²SCAN+rVV10": [-4.6, -1.6, 0.6], "optB88-vdW": [-4.0, -1.0, 1.0], "RPBE": [-3.7, -0.8, 1.2], "range": [1.1, 0.9, 0.7], "range_without_RPBE": [1.1, 0.9, 0.7]}}}, "in_rev-vdW-DF2": {"apart": {"CH3CH(CH3)O*": "O to 3 Ti", "CH3C(CH3)O*": "C to 1 Ti; O to 3 Ti", "H*": "H to 3 Ti"}, "along_the_path": {"before": {"eV_against_the_top_on_the_structures_mesh": -1.06, "parting_C5–H6_Å": 1.11, "bonded": "O to 3 Ti"}, "top": {"eV_against_the_top_on_the_structures_mesh": 0.0, "parting_C5–H6_Å": 1.74, "bonded": "C to 1 Ti; H to 1 Si and 1 Ti; O to 3 Ti"}, "after": {"eV_against_the_top_on_the_structures_mesh": -0.06, "parting_C5–H6_Å": 2.19, "bonded": "C to 1 Ti; H to 1 Si and 1 Ti; O to 3 Ti"}}, "at_the_top": {"bonds_to_the_slab_Å": {"C5–Ti(s)": [2.34], "H6–Si(s)": [1.74], "H6–Ti(s)": [1.84], "O11–Ti(s)": [2.07, 2.08, 2.15]}, "own_bonds_Å": {"C1–C5": 1.51, "C5–C7": 1.51, "C5–O11": 1.43}, "bader_charge_e": -1.24, "bader_charges_e": {"C1": 0.01, "C5": 0.26, "C7": 0.01, "O11": -1.21}, "work_function_eV": {"clean": 4.54, "with_it": 4.08}, "d_band_centre_of_the_bonded_atoms_when_clean_eV": 0.95, "moment_of_the_cell_μB": {"clean": 2.07, "with_it": 1.8}, "largest_move_of_a_slab_atom_Å": 0.23, "wavenumbers_cm-1": "349i 96 135 150 179 243 251 320 386 410 484 530 707 800 907 925 964 1046 1149 1175 1344 1362 1408 1412 1429 1437 1467 2875 2879 2944 2987 3008 3023", "structure_Å": "C1 0.00 0.00 2.86; H2 -0.83 0.09 3.57; H3 -0.22 -0.88 2.23; H4 0.93 -0.19 3.42; C5 0.14 1.27 2.04; H6 -1.24 0.72 1.14; C7 0.45 2.47 2.91; H8 1.31 2.25 3.58; H9 -0.43 2.68 3.55; H10 0.67 3.37 2.34; O11 1.06 1.05 0.97; Ti(s) -0.60 1.95 -0.07; Si(s) -1.67 -0.36 -0.16; Ti(s) 0.96 -0.68 -0.18; Ti(s) 2.47 2.01 -0.19"}}, "doubts": ["Some of these results are doubtful; see the notes after them."], "notes_on_the_results": {"doubts": ["CH3CH(CH3)O* has no spin in r²SCAN+rVV10, which would make the slab a stronger magnet. Its energy includes rev-vdW-DF2's change with spin less the clean slab's, of -0.03 eV.", "CH3CH(CH3)O* had the program's warning on its electronic state: unconfirmed state.", "CH3C(CH3)O* has no spin in r²SCAN+rVV10, which would make the slab a stronger magnet. Its energy includes rev-vdW-DF2's change with spin less the clean slab's, of -0.03 eV.", "CH3C(CH3)O* had the program's warning on its electronic state: unconfirmed state.", "H* has no spin in r²SCAN+rVV10, which would make the slab a stronger magnet. Its energy includes rev-vdW-DF2's change with spin less the clean slab's, of -0.03 eV.", "H* had the program's warning on its electronic state: changed order, unconfirmed state.", "The top has no spin in r²SCAN+rVV10, which would make the slab a stronger magnet. Its energy includes rev-vdW-DF2's change with spin less the clean slab's, of -0.02 eV.", "The top had the program's warning on its electronic state: unconfirmed state."]}, "run_times": ["a search for a fragment's poses with the learned potential PET-MAD (101 atoms): 718 s on 16 vCPUs (Intel Xeon).", "a search for a step's saddles with the learned potential PET-MAD (101 atoms): 984 s on 16 vCPUs (Intel Xeon).", "rev-vdW-DF2 search for a saddle and its ends in our DFT code, with the learned potential PET-MAD choosing the steps (101 atoms): 2,244 s on 16 vCPUs (AMD EPYC).", "rev-vdW-DF2 relaxation of a slab in our DFT code (90 atoms): 360 s on 16 vCPUs (AMD EPYC).", "rev-vdW-DF2 single point on a slab in our DFT code, with a search for lower electronic states, 4 runs (90 to 101 atoms): 38 to 9,352 s each on 16 vCPUs (AMD EPYC, Intel Xeon).", "r²SCAN+rVV10 single point on a slab in our DFT code, with a search for lower electronic states, 2 runs (90 to 101 atoms): 172 to 334 s each on 16 vCPUs (AMD EPYC, Intel Xeon).", "optB88-vdW single point on a slab in our DFT code, with a search for lower electronic states (90 atoms): 889 s on 16 vCPUs (AMD EPYC).", "RPBE single point on a slab in our DFT code, with a search for lower electronic states (90 atoms): 1,175 s on 16 vCPUs (AMD EPYC).", "searches for saddles and their ends with a learned potential, and not DFT (101 atoms): 36 s on one shared H100.", "rev-vdW-DF2 single point on a slab in our DFT code, with a search for lower electronic states (101 atoms): 959 s on 32 vCPUs (AMD EPYC).", "optB88-vdW single point on a slab in our DFT code, with a search for lower electronic states (101 atoms): 1,855 s on 32 vCPUs (Intel Xeon).", "RPBE single point on a slab in our DFT code, with a search for lower electronic states (101 atoms): 534 s on 32 vCPUs (AMD EPYC).", "rev-vdW-DF2 force constants of an adsorbate by finite differences in our DFT code, 2 runs (101 atoms): 1,717 to 2,590 s each on 16 vCPUs (Intel Xeon)."]}